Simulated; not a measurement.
{"formula": "La3MgAlS7", "space_group": "P6_3", "property": "point defect", "of": {"defect": "Ca on La's site"}, "method": {"name": "HSE06 supercell at one k-point, with the atoms held where r²SCAN left them after a search in PBEsol, and corrected for its size", "program": "VASP 6.6.1, with our DFT code for the band gap and the permittivities, and pydefect 0.10.1 for the correction", "known_error": "Only two deep acceptors' levels were checked, which were 0.06 and 0.13 eV deeper than measured; it binds localised holes less deeply than our study in r²SCAN, by up to 2 eV in the widest gaps."}, "notes": ["Charges from +1 to −1 were calculated, in a supercell of 48 atoms whose images lie 10.3 Å apart. There, at one mean-value k-point, away from Γ, VASP relaxed nine defect structures with PBEsol, and then, with r²SCAN, the best at each charge that the defect held. A relaxation stops, often at its first step in the second functional, once it is predicted to gain under 4 meV more in the first or 8 meV in the second, and that gain is counted. One that runs out of steps may have up to 50 meV left. The size correction (after Kumagai and Oba) uses a static permittivity of 15.4 to 20.0 by axis.", "This Ca has no valence electron left to give once the defect's charge is −1, so at +1 the further holes are on the host's atoms. Only the nearest neighbours are listed, so longer bonds may be left out.", "The remaining notes are on the crystal's structure and ground state.", "The gap in r²SCAN is typically 20 to 30% too narrow, by our tests."], "caution": "Some of these results are doubtful; see the notes after them.", "structure": {"cell": {"a": 10.251, "c": 6.116}, "sites": [["La", "6c", 0.1396, 0.376, 0], ["Mg", "2a", 0, 0, 0.2909], ["Al", "2b", "1/3", "2/3", 0.4201], ["S", "2b", "1/3", "2/3", 0.7834], ["S", "6c", 0.0886, 0.234, 0.5473], ["S", "6c", 0.1031, 0.5833, 0.2743]], "relaxed_in": "r²SCAN", "starting_structure": "a calculated one from the Materials Project"}, "values": {"host_band_gap_eV": 3.37, "stable_charges": [1, -1], "transition_levels": [{"charges": "+1/-1", "above_valence_band_eV": 0.43, "below_conduction_band_eV": 2.94}]}, "ground_state": {"method": "r²SCAN", "program": "our DFT code", "energy_above_hull_meV_per_atom": 0, "magnetic_order": "none"}, "notes_on_the_results": {"notes": ["VASP then ran HSE06 on three of the defect's structures and on the perfect cell, with the atoms held. Those are the states that were stable in r²SCAN or might become so, and the hybrid hasn't tested any other charge. The valence-band top is the perfect cell's highest level, moved by r²SCAN's step from its k-point to the true top, and the gap of 3.4 eV is HSE06's by our DFT code.", "As the Fermi level rises through the gap, the defect's charge goes from +1 to −1. (+1/−1) lies 0.43 eV above the valence-band top and 2.94 eV below the conduction-band bottom. It takes more than one electron at once (negative U), and there the charge 0 lies 0.23 eV higher.", "Counting from the valence-band top, the study from r²SCAN's energies, in the same gap, has (+1/0) at 0.25 eV; (0/−1) at 0.43 eV. That study's energy at a charge of 0 isn't plain r²SCAN's, whose self-interaction tends to spread a carrier. The trapped hole's energy is taken from its orbital, as calculated in the same structure without that carrier.", "At a charge of −1, it has 7 S at 2.84 to 3.05 Å, where La had 7 S at 2.87 to 3.05 Å. At a charge of +1, it has 7 S at 2.76 to 3.04 Å, where La had 7 S at 2.87 to 3.05 Å, and lies 0.4 Å off the site, and 2 S atoms have moved 0.6 to 0.8 Å off their sites, and two S have formed a bond of 2.16 Å.", "With self-interaction taken out, the study in r²SCAN traps a hole 0.43 eV from the valence-band top, at a charge of 0. Methods can differ by half an eV or more on such a carrier, even on one structure.", "Much of the conduction-band bottom lies on La, whose 4f levels r²SCAN misplaces, so the defect's levels are less sure than usual.", "HSE06 often makes so wide a gap too narrow, by a few tenths of an eV or, in the widest, by over 2 eV, so levels may lie further from one edge or both than is given, and one just inside the true gap may be missed."]}, "run_times": {"this_property": ["Our DFT code, r²SCAN single point (24 atoms, 36 k-points): 25 s on 4 vCPUs (Intel Xeon).", "Our DFT code, HSE06 single point with band energies (24 atoms, 36 k-points, bands at 1 k-point): 2.5 min on 32 vCPUs (Intel Xeon).", "Our DFT code, r²SCAN single point with band energies (24 atoms, 45 k-points, bands at 4 k-points): 27 s on 4 vCPUs (Intel Xeon).", "Our DFT code, r²SCAN DFPT Γ-point phonons, permittivity and Born charges with their ground state (24 atoms, 36 k-points, further k-points of its own for the field's response): 2.2 min on 16 vCPUs (AMD EPYC).", "pydefect, finite-size charge corrections, 20 runs: 1 to 3 s each on 4 vCPUs (AMD EPYC), summing to 39 s.", "Its runs, timed or not, include those on the perfect crystal, and the semilocal search for the defect's structures."]}}